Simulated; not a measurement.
{"fragment": "SiH2F2", "formula": "SiH2F2", "face": "CsCl-type RuSi(110)", "about": "Part of a network of reactions for the thermal atomic layer deposition of RuSi on itself. The slab was cut from the crystal at rev-vdW-DF2's lattice (a = 2.931 Å), and is 6.3 Å thick, with its lowest 50% of atoms held and Ru and Si outermost. In rev-vdW-DF2 it had the lowest surface energy of 8 endings of 5 low-index faces that aren't polar, each in its smallest cell, at chemical potentials midway between those of the film's equilibria with its two neighbouring solids. In rev-vdW-DF2's tests of this slab with Cl, CO and an adatom, a finer k-mesh than the energies' moved an energy of adsorption by up to 0.03 eV (1.5%), a wider cell (where the site was the same) by 0.02 eV (1.1%), and more held layers by 0.04 eV (2.2%), where the percentages are of those energies' mean size. The film is taken to be this form of the crystal, though it may grow in another, or be amorphous.", "method": "Plane-wave PAW DFT. rev-vdW-DF2 made the structures and vibrations, from starts that learned potentials proposed, and r²SCAN+rVV10, optB88-vdW and RPBE are single points on those structures. optB88-vdW is close kin to rev-vdW-DF2, so their agreement shows little, and RPBE has no dispersion, so it binds large fragments too weakly. A star marks what is adsorbed. Each fragment is alone in its cell on a clean face, where a film that grows is crowded and rough. Energies are electronic, with no zero-point energy unless they say so. The slab is Ru32Si32, with its lowest 32 atoms held, in a cell of 0.97 nm² by 22.5 Å, with a dipole correction. Its k-mesh is 2×2 shifted for structures and 3×3 for energies, which are extrapolated from a Gaussian smearing of 0.2 eV. Each energy had a search for lower electronic states. rev-vdW-DF2's also tested for a magnet, and the other methods have spin only where it found one. Free molecules and solids were relaxed in rev-vdW-DF2 too, in cells and meshes of their own, and each method has one cutoff for them and the slab. Atoms count as bonded within 1.22 times the sum of their covalent radii plus 0.1 Å, and hollows of different stacking aren't told apart. Wavenumbers are with the slab held still, so by the reduced mass the stretch of a bond to one of its atoms is too low, by up to about half where that atom is much the lighter.", "search": "The learned potential PET-MAD relaxed 112 starts, which were made by bringing the free molecule down onto the face, and as that could put its centre on the slab, 48 more that were docked. It then tried 64 changes to the lowest. Another learned potential relaxed 144 more starts. DFT relaxed 2 of the proposed structures.", "known_errors": ["Against 9 binding energies of H, O and small molecules on Ru, Rh and Ir, derived from measurements, the mean absolute error was 0.33 eV (29% of the mean size) in rev-vdW-DF2, 0.49 (43%) in r²SCAN+rVV10, 0.33 (29%) in optB88-vdW and 0.29 (25%) in RPBE. In rev-vdW-DF2, all of them were too strong. RPBE's error is mostly that of NH₃ and two alkanes, which it binds too weakly or not at all. In rev-vdW-DF2, 7 differences between them of over 0.2 eV (0.61 on average) were 25% off, and 100% had the right sign. So rev-vdW-DF2 missed our pass mark (0.2 eV and 25%, with differences under 50% off and 85% right in sign). Trends between faces are barely tested. No measured case had a halogen, a precursor or a large ligand, or was on Mo or a compound.", "A random 75 early fragments were searched again, about three times as hard and from another seed. In rev-vdW-DF2 that found a state over 0.1 eV lower (3% of a mean formation energy) in 6 of them, by at most 0.8 eV. The larger ones among them had had about 50 to 65 starts on PET-MAD, where later ones have 112."], "first_starts_that_became_something_else_on_PET-MAD": {"SiHF2* + H*": 51}, "adsorption_energy_eV": {"reaction": "SiH2F2(g) → SiH2F2*", "rev-vdW-DF2": -1.6, "r²SCAN+rVV10": -1.88, "optB88-vdW": -1.43, "RPBE": -0.94, "range": "0.94 eV, 64% of their mean size (0.45 eV without RPBE)", "signs": "agree"}, "formation_energy_eV": {"reaction": "2 HF(g) + SiH4(g) → SiH2F2* + 2 H2(g)", "rev-vdW-DF2": -4.08, "r²SCAN+rVV10": -4.49, "optB88-vdW": -4.01, "RPBE": -3.16, "range": "1.33 eV, 34% of their mean size (0.48 eV without RPBE)", "signs": "agree"}, "desorption": {"about": "Whole, by detailed balance with an ideal gas, assuming that every collision sticks with no barrier, on 15 sites a nm². It may react sooner. The adsorbate's atoms vibrate harmonically on a rigid slab, with imaginary modes and those under 50 cm⁻¹ raised to that, which understates the entropy of what is loosely bound.", "°C": [200, 300, 400], "rev-vdW-DF2_zero_point_change_on_adsorbing_eV": -0.04, "free_energy_of_adsorption_at_10_Pa_eV": {"rev-vdW-DF2": [-0.38, -0.12, 0.13], "r²SCAN+rVV10": [-0.66, -0.4, -0.15], "optB88-vdW": [-0.2, 0.06, 0.31], "RPBE": [0.29, 0.54, 0.79]}, "log10_rate_constant_per_s": {"rev-vdW-DF2": [0.0, 2.9, 4.9], "r²SCAN+rVV10": [-3.0, 0.4, 2.8], "optB88-vdW": [1.9, 4.4, 6.2], "RPBE": [7.0, 8.7, 9.9], "range": [10.0, 8.3, 7.1], "range_without_RPBE": [4.9, 4.0, 3.4]}}, "in_rev-vdW-DF2": {"bonded": "Si to 2 Ru; H to 1 Ru (×2)", "bonds_to_the_slab_Å": {"Si2–Ru(s)": [2.39, 2.4], "H3–Ru(s)": [1.68], "H4–Ru(s)": [1.68]}, "own_bonds_Å": {"F1–Si2": 1.61, "Si2–H3": 1.81, "Si2–H4": 1.81, "Si2–F5": 1.61}, "bader_charge_e": 0.01, "bader_charges_e": {"F1": -0.85, "Si2": 2.32, "H3": -0.3, "H4": -0.3, "F5": -0.85}, "work_function_eV": {"clean": 5.14, "with_it": 5.44}, "d_band_centre_of_the_bonded_atoms_when_clean_eV": -1.33, "largest_move_of_a_slab_atom_Å": 0.2, "wavenumbers_cm-1": "66 115 125 194 203 319 358 429 436 816 825 862 863 1756 1764", "structure_Å": "F1 0.00 0.00 2.94; Si2 -1.03 0.73 1.94; H3 0.01 2.19 1.70; H4 -2.06 -0.74 1.70; F5 -2.05 1.46 2.94; Ru(s) -0.18 1.93 0.05; Ru(s) -1.88 -0.47 0.05"}, "doubts": ["Some of these results are doubtful; see the notes after them."], "notes_on_the_results": {"doubts": ["In DFT 1 of its 2 starts didn't stay whole, and the lowest of those became SiHF2* + H*, so this minimum may be a high and short-lived one, whose energy is no guide to how strongly the face binds it."]}, "run_times": ["a search for a fragment's poses with the learned potential PET-MAD (69 atoms): 524 s on 16 vCPUs (AMD EPYC).", "relaxations with a learned potential, and not DFT (69 atoms): 15 s on one shared H100.", "rev-vdW-DF2 relaxation of a slab, 3 runs (64 to 69 atoms): 22 to 51 s each on 16 vCPUs (AMD EPYC).", "rev-vdW-DF2 single point on a slab, with a search for lower electronic states, 3 runs (64 to 69 atoms): 13 to 284 s each on 16 vCPUs (AMD EPYC, Intel Xeon).", "r²SCAN+rVV10 single point on a slab, with a search for lower electronic states, 2 runs (64 to 69 atoms): 57 to 88 s each on 16 vCPUs (AMD EPYC).", "optB88-vdW single point on a slab, with a search for lower electronic states, 2 runs (64 to 69 atoms): 25 to 73 s each on 16 vCPUs (AMD EPYC).", "RPBE single point on a slab, with a search for lower electronic states, 2 runs (64 to 69 atoms): 15 to 47 s each on 16 vCPUs (AMD EPYC, Intel Xeon).", "rev-vdW-DF2 force constants of an adsorbate by finite differences in the DFT code (69 atoms): 244 s on 16 vCPUs (AMD EPYC)."]}